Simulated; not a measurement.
{"formula": "Na3In(PO4)2", "space_group": "P2_1/c", "property": "spin–orbit splittings at the band edges", "method": {"name": "r²SCAN with spin–orbit coupling", "program": "dft", "known_error": "In our tests on 11 semiconductors with no atom heavier than tellurium, r²SCAN's split-off energies were typically 5% under the measured ones (in Carrier and Wei, arXiv:cond-mat/0403409), while its gaps are usually too narrow, and its spin splittings have had only one test against measurement (Sakano et al., arXiv:1205.3005)."}, "notes": ["The bands, and so the gap, were made self-consistent with spin–orbit coupling, with no atom moved.", "The crystal has an inversion, which with time reversal keeps every level twofold, so no band's spins are split.", "Coordinates of k are in the reciprocal axes of the conventional cell.", "The remaining notes are on the crystal's structure and ground state.", "The gap in r²SCAN is typically 20 to 30% too narrow, by our tests."], "structure": {"cell": {"a": 5.135, "b": 18.251, "c": 8.596, "beta": 124.58}, "sites": [["Na", "4e", 0.0526, 0.0494, 0.2938], ["Na", "4e", 0.3077, 0.6261, 0.0175], ["Na", "4e", 0.3979, 0.1929, 0.6983], ["In", "4e", 0.2035, 0.1278, 0.9869], ["P", "4e", 0.0836, 0.7137, 0.2815], ["P", "4e", 0.4864, 0.5364, 0.7159], ["O", "4e", 0.0189, 0.6715, 0.1119], ["O", "4e", 0.0815, 0.7018, 0.7519], ["O", "4e", 0.1767, 0.1944, 0.1851], ["O", "4e", 0.1803, 0.567, 0.5396], ["O", "4e", 0.2239, 0.0641, 0.7823], ["O", "4e", 0.4162, 0.6971, 0.4613], ["O", "4e", 0.4802, 0.0618, 0.6064], ["O", "4e", 0.4922, 0.049, 0.2122]], "relaxed_in": "r²SCAN", "starting_structure": "a measured one from the Crystallography Open Database"}, "values": {"r²SCAN_gap_without_the_coupling_eV": 4.36, "r²SCAN_gap_with_the_coupling_eV": 4.36, "valence_top_at": "near k = (0.48, 0, −0.48)", "conduction_bottom_at": "Γ", "valence_spin_splitting_meV": 0, "valence_spin_splitting_coefficient_α_eV_Å": 0, "conduction_spin_splitting_meV": 0, "conduction_spin_splitting_coefficient_α_eV_Å": 0}, "ground_state": {"method": "r²SCAN", "program": "dft", "energy_above_hull_meV_per_atom": 0, "magnetic_order": "none"}, "notes_on_the_results": {"notes": ["Without the coupling, neither edge is a threefold level that lies clear of the other bands, so no split-off energy is given."]}, "run_times": {"this_property": ["r²SCAN+SOC single point with band energies (56 atoms, 16 k-points, with a search for the band edges over many further k-points): 52 s on 16 vCPUs (Intel Xeon)."]}}